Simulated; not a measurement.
{"formula": "Na2InPuI6", "space_group": "R3", "property": "orbital make-up of the electronic states", "method": {"name": "r²SCAN+U (U = 1 eV on Pu), with Löwdin's projections of the states", "program": "dft", "known_error": "We haven't tested it with a U on an f shell, and without a U another choice of orbitals often changes a share by 10 to 60% of itself, and typically moves a centre by 0.1 eV, or by 0.3 for an early metal's d and 0.7 for a metal's p."}, "notes": ["The DFT code projects the states on free atoms' orbitals, made orthogonal by Löwdin's method, and our own script averages over energy, so counts and shares are approximate.", "A shell's centre is the mean energy of the middle 80% of its filled states, over all its element's atoms, and its marks are the means around their 10% and 90% points. Its count includes its share of the bonds, so a formally empty shell has one too.", "Energies are from the valence-band top, and states are counted down to −12 eV, or −17 for In 5s, In 5p, Pu 6d and I 5p. A shell may have gaps between its marks, so its centre is a mean and needn't be a level. Weight in a distant band can pull a mark far out, and the centre too.", "The U lowers the filled states of the shell that it acts on and raises the empty ones, so these figures depend on its size.", "In reality the 5f states of Pu are much changed by spin–orbit coupling and by correlation, which are left out, so their figures are only a rough guide.", "The shares of the highest filled and the lowest empty state are means over any states that are degenerate with them. Those within 0.3 eV can differ, since a flatter band nearby can outweigh that state.", "The rest of the states lies in shells that aren't named, such as most elements' outer s, or in no orbital, as between the atoms. Most metals' empty p shells aren't projected on, so their neighbours' counts and shares take in part of that weight.", "The d shell of Pu is wide enough to take in part of the neighbours' states, so its weight in the filled states can be too high.", "These states are calculated without spin–orbit coupling, which would split I 5p and In 5p.", "The remaining notes are on the crystal's structure and ground state.", "r²SCAN+U can choose the wrong magnetic order, or give one to a crystal that really has none."], "caution": "The crystal's structure or ground state is in some doubt; see the notes after the results.", "values": {"filled_shells": {"In 5s": {"electrons_per_atom": 1.9, "centre_eV": -2.64, "lower_mark_eV": -4.2, "upper_mark_eV": -0.2}, "In 5p": {"electrons_per_atom": 0.9, "centre_eV": null, "lower_mark_eV": null, "upper_mark_eV": -1.4}, "Pu 6d": {"electrons_per_atom": 2.0, "centre_eV": null, "lower_mark_eV": null, "upper_mark_eV": -1.5}, "Pu 5f": {"electrons_per_atom": 5.3, "centre_eV": -1.31, "lower_mark_eV": -2.2, "upper_mark_eV": -0.8}, "I 5p": {"electrons_per_atom": 5.4, "centre_eV": -1.89, "lower_mark_eV": -2.9, "upper_mark_eV": -1.0}}, "shares_within_0.3_eV_of_the_valence_band_top_percent": {"I 5p": 57, "In 5s": 33, "Pu 5f": 4, "Pu 6d": 3, "the rest": 3}, "shares_within_0.3_eV_of_the_conduction_band_bottom_percent": {"Pu 5f": 91, "I 5p": 7, "the rest": 1}, "shares_of_the_highest_filled_state_percent": {"I 5p": 61, "In 5s": 30, "Pu 5f": 5, "Pu 6d": 1, "the rest": 2}, "shares_of_the_lowest_empty_state_percent": {"Pu 5f": 93, "I 5p": 5, "In 5p": 1, "the rest": 1}, "other_spins_edge_below_the_valence_band_top_eV": 0.09, "other_spins_edge_above_the_conduction_band_bottom_eV": 1.75, "top_and_bottom_have_opposite_spins": false}, "structure": {"cell": {"a": 8.091, "c": 22.408}, "sites": [["Na", "3a", 0, 0, 0], ["Na", "3a", 0, 0, 0.4883], ["In", "3a", 0, 0, 0.1865], ["Pu", "3a", 0, 0, 0.6752], ["I", "9b", 0.0032, 0.3447, 0.4163], ["I", "9b", 0.0169, 0.6349, 0.2545]], "relaxed_in": "r²SCAN+U (U = 1 eV on Pu)", "starting_structure": "a calculated one from the Alexandria database"}, "ground_state": {"method": "r²SCAN+U", "program": "dft", "energy_above_hull_meV_per_atom": 23, "magnetic_order": "ferromagnetic", "kind_of_order_is_decided_in_this_method": false}, "notes_on_the_results": {"notes": ["Part of In 5p lies far down, among the s bands, which pull its lower mark down to −12.0 eV, and can pull its centre too, which comes out at −3.57 eV, so neither is given as a value.", "Part of Pu 6d lies far down, among the s bands, which pull its lower mark down to −12.0 eV, and can pull its centre too, which comes out at −3.83 eV, so neither is given as a value.", "The remaining notes are on the crystal's structure and ground state.", "The ground state's moments on plutonium are the spins alone, without the orbital moments that spin–orbit coupling brings. The real moments on plutonium, and their order, may be quite different, or they may vanish.", "The magnetic order is undecided, since the lowest states are too close to rank with confidence. The spins lie 8.1 Å or more apart and hardly couple, so they would be paramagnetic at all but the lowest temperatures.", "An order of the f orbitals shifts atoms by up to 0.03 Å, which is averaged out in the structure that is given.", "The electrons with a U may settle in several states, and this is the lowest that a search found in this cell."]}, "run_times": {"this_property": ["r²SCAN+U single point with density of states (10 atoms, 4×4×4 k-mesh, 648-point k-mesh for the density of states, spin-polarised): 11 min on 16 vCPUs (Intel Xeon)."]}}